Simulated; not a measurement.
{"formula": "NaAgMnBr4", "space_group": "Imma", "property": "electric field gradients and quadrupole couplings", "method": {"name": "r²SCAN+U+rVV10 (U = 1.7 eV on Mn)", "program": "dft", "known_error": "In our tests on 74 crystals, none a known magnet or with a U, 83 quadrupole couplings lay typically 10% from the measured ones, but small ones can be far off, and in four salts with nearly degenerate d orbitals Fe's Mössbauer splittings were mostly 1.6 to 3 times too large."}, "notes": ["The gradients are for atoms at rest. Vzz is the tensor's principal value of largest size. A coupling is the size of eQVzz/h, for the isotope's tabulated quadrupole moment Q (Stone, IAEA, INDC(NDS)-0833, 2021). A site's number counts its element's sites in the structure's order.", "The gradients are those of the magnetic state, whose order, uneven filling of the orbitals or slight distortion can give a site a gradient or an asymmetry that the structure's symmetry forbids. Where it makes a site's atoms differ, the largest is given. An NQR line leaves out the hyperfine field of that order, which would split it.", "The remaining notes are on the crystal's structure and ground state.", "In our tests on five chlorides and bromides, the gap in r²SCAN with a U was up to 1.5 eV too narrow.", "r²SCAN+U+rVV10 can choose the wrong magnetic order, or give one to a crystal that really has none."], "values": {"sites": {"Na": {"Vzz_1e21_V_per_m2": 0.24, "asymmetry": 0.37, "isotope": "23Na", "quadrupole_coupling_size_MHz": 0.609, "highest_NQR_line_MHz": 0.311}, "Ag": {"Vzz_1e21_V_per_m2": 2.15, "asymmetry": 0.34}, "Mn": {"Vzz_1e21_V_per_m2": 0.137, "asymmetry": 0.12, "isotope": "55Mn", "quadrupole_coupling_size_MHz": 1.1, "highest_NQR_line_MHz": 0.328}, "Br1": {"Vzz_1e21_V_per_m2": 17.6, "asymmetry": 0.33, "Vzz_axis": "towards a neighbouring Mn", "isotope": "79Br", "quadrupole_coupling_size_MHz": 131, "highest_NQR_line_MHz": 66.8}, "Br2": {"Vzz_1e21_V_per_m2": 17.2, "asymmetry": 0.4, "Vzz_axis": "towards a neighbouring Mn", "isotope": "79Br", "quadrupole_coupling_size_MHz": 128, "highest_NQR_line_MHz": 65.8}}}, "structure": {"cell": {"a": 8.194, "b": 8.202, "c": 11.54}, "sites": [["Na", "4c", 0.25, 0.25, 0.25], ["Ag", "4a", 0, 0, 0], ["Mn", "4e", 0, 0.25, 0.6263], ["Br", "8h", 0, -0.0007, 0.7529], ["Br", "8i", 0.2457, 0.25, 0.9979]], "relaxed_in": "r²SCAN+U+rVV10 (U = 1.7 eV on Mn)", "starting_structure": "a calculated one from the Alexandria database"}, "ground_state": {"method": "r²SCAN+U+rVV10", "program": "dft", "energy_above_hull_meV_per_atom": 49, "magnetic_order": "antiferromagnetic"}, "notes_on_the_results": {"notes": ["By Löwdin's projections, Br1's p orbital along the axis of Vzz holds 1.81 electrons, and the two across it 1.93 each on average; Br2's p orbital along the axis of Vzz holds 1.80 electrons, and the two across it 1.91 each on average. These counts move charge from anions to cations, so they compare only between sites with like neighbours, and to about 0.03 electron. In our tests an imbalance of under 0.2 electron followed the gradient poorly."]}, "run_times": {"this_property": ["r²SCAN+U+rVV10 single point with electric field gradients (28 atoms, 64 k-points, spin-polarised): 42 s on 16 vCPUs (Intel Xeon).", "r²SCAN+U+rVV10 single point (28 atoms, 64 k-points, spin-polarised): 37 s on 16 vCPUs (AMD EPYC).", "Together these used 21 vCPU-minutes."]}}